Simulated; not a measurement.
{"formula": "CrNb2S6", "space_group": "C2/m", "property": "orbital make-up of the electronic states", "method": {"name": "r²SCAN+rVV10, with Löwdin's projections of the states", "program": "our DFT code", "known_error": "In our tests on 61 crystals, our DFT code and VASP agreed within 0.05 eV on a centre and 1 point on a share nine times in ten, but another choice of orbitals often changes a share by 10 to 60% of itself, and typically moves a centre by 0.1 eV, or by 0.3 for an early metal's d and 0.7 for a metal's p."}, "notes": ["Our DFT code projects the states on free atoms' orbitals, made orthogonal by Löwdin's method, and our own script averages over energy, so counts and shares are approximate.", "A shell's centre is the mean energy of the middle 80% of its filled states, over all its element's atoms, and its marks are the means around their 10% and 90% points. Its count includes its share of the bonds, so a formally empty shell has one too.", "Energies are from the Fermi level, and states are counted down to −17 eV. A shell may have gaps between its marks, so its centre is a mean and needn't be a level. Weight in a distant band can pull a mark far out, and the centre too.", "Densities of states are of both spins, and are converged to about 5%, except beside narrow peaks and in dips. Those at the Fermi level are averaged over about 0.1 eV, so beside a steep edge they take in its tail.", "The rest of the states lies in shells that aren't named, such as most elements' outer s, or in no orbital, as between the atoms. Most metals' empty p shells aren't projected on, so their neighbours' counts and shares take in part of that weight.", "The remaining notes are on the crystal's structure and ground state.", "Without a U, r²SCAN+rVV10 can turn an insulating sulfide or selenide with moments into a metal, as r²SCAN did GaV₄S₈ in our tests, though most such metals had no gap in HSE06 either.", "r²SCAN+rVV10 can give a metal moments that are too large, or that the real one lacks, and can choose the wrong order."], "caution": "The crystal's structure or ground state is in some doubt; see the notes after the results.", "structure": {"cell": {"a": 15.398, "b": 3.391, "c": 7.18, "beta": 107.96}, "sites": [["Cr", "2a", 0, 0, 0], ["Nb", "4i", 0.3429, 0, 0.6737], ["S", "4i", 0.1631, 0, 0.0827], ["S", "4i", 0.1685, 0, 0.5831], ["S", "4i", 0.4953, 0, 0.2339]], "relaxed_in": "r²SCAN+rVV10", "starting_structure": "a calculated one from the Alexandria database"}, "values": {"filled_shells": {"Cr 3d": {"electrons_per_atom": 4.8, "centre_eV": -2.87, "lower_mark_eV": -6.2, "upper_mark_eV": -1.2}, "Nb 4d": {"electrons_per_atom": 3.9, "centre_eV": null, "lower_mark_eV": null, "upper_mark_eV": -1.2}, "S 3p": {"electrons_per_atom": 4.4, "centre_eV": -3.55, "lower_mark_eV": -5.4, "upper_mark_eV": -1.6}}, "states_at_the_fermi_level_per_eV_per_atom": 0.29, "mean_states_per_eV_per_atom_in_ranges_from_the_fermi_level": {"−1.5 to 0 eV": 0.31, "−0.3 to 0 eV": 0.24, "0 to 0.3 eV": 0.32, "0 to 1.5 eV": 0.58}, "shares_at_the_fermi_level_percent": {"Nb 4d": 60, "S 3p": 28, "Cr 3d": 7, "the rest": 5}, "states_at_the_fermi_level_per_eV_per_atom_of_its_element": {"Cr 3d": 0.19, "Nb 4d": 0.79, "S 3p": 0.12}}, "ground_state": {"method": "r²SCAN+rVV10", "program": "our DFT code", "energy_above_hull_meV_per_atom": 52, "magnetic_order": "ferromagnetic", "kind_of_order_is_decided_in_this_method": false}, "notes_on_the_results": {"notes": ["Part of Nb 4d lies far down, among the s bands, which pull its lower mark down to −10.3 eV, and can pull its centre too, which comes out at −4.24 eV, so neither is given as a value.", "Within 1.5 eV of the Fermi level the density of states, per eV and atom and averaged over about 0.1 eV, is highest (0.90) at +1.45 eV. Within 1.5 eV of the Fermi level it is lowest (0.11) at −0.50 eV.", "The remaining notes are on the crystal's structure and ground state.", "The magnetic order is undecided, since the lowest states are too close to rank with confidence."]}, "run_times": {"this_property": ["Our DFT code, r²SCAN+rVV10 single point with density of states, 2 runs (9 atoms, 4,000-point k-mesh for the density of states, spin-polarised): 2.1 min (605 k-points) and 2.7 min (2,048 k-points) on 16 vCPUs (AMD EPYC)."]}}